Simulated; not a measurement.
{"formula": "Cs2Li2TiS4", "space_group": "P4_2/mcm", "property": "refractive index and optical absorption", "method": {"name": "r²SCAN+rVV10 by independent particles, moved to HSE06's gap, without excitons, local fields, phonons or spin–orbit coupling", "program": "dft", "known_error": "In our tests on 54 crystals with direct gaps over 1.2 eV, it missed the refractive index measured below the gap by 3% on average, while Abbe numbers were about a quarter too high, and absorption near the edge was often only half the measured."}, "notes": ["The onsets share the error of HSE06's gap. In our tests on 150 semiconductors to which it gave 1 to 4 eV, HSE06 missed the measured gap by 0.3 eV on average, and was up to about 1 eV too narrow in ionic ones.", "The remaining notes are on the crystal's structure and ground state.", "The gap in r²SCAN+rVV10 is typically 20 to 30% too narrow, by our tests."], "structure": {"cell": {"a": 5.978, "c": 13.423}, "sites": [["Cs", "4i", 0.27, 0.27, 0], ["Li", "4e", 0, 0.5, 0.25], ["Ti", "2b", 0, 0, 0.25], ["S", "8o", 0.222, 0.222, 0.3435]], "relaxed_in": "r²SCAN+rVV10", "starting_structure": "a guess, made by putting other elements into another crystal's structure, and relaxing or resizing it with learned potentials"}, "values": {"refractive_index_at_long_wavelengths": 2.03, "electronic_permittivity": 4.11, "refractive_index_at_589_nm": 2.11, "refractive_index_at_589_nm_by_polarisation": {"across c": 2.12, "along c": 2.1}, "birefringence_at_long_wavelengths": 0.019, "birefringence_at_589_nm": 0.024, "abbe_number": 15, "onset_of_direct_absorption_at_1_per_μm_eV": 3.83, "onset_above_band_gap_eV": 0.44, "onset_of_direct_absorption_at_10_per_μm_eV": 3.98, "direct_absorption_at_589_nm_per_μm": 0, "efficiency_of_an_ideal_solar_cell_0.5_μm_thick_by_direct_absorption_percent": 0.3}, "ground_state": {"method": "r²SCAN+rVV10", "program": "dft", "energy_above_hull_meV_per_atom": 0, "magnetic_order": "none"}, "notes_on_the_results": {"notes": ["Every transition is moved up by 0.78 eV, which makes the least direct gap 3.60 eV, as in HSE06. The band gap in HSE06 is 3.39 eV, and without phonons nothing is absorbed between the two.", "The transition across r²SCAN+rVV10's least direct gap, at X, is forbidden or nearly so: its Kane energy 2|p|²/m is under 0.01 eV. The first transition at that point whose mean Kane energy is 1 eV or more lies 1.23 eV higher.", "Some polarisation reaches 1 per μm at 3.78 eV, and at 4.00 eV all of them do, a spread of 0.22 eV. By axis, it is first reached at 3.78 eV across c and 4.00 eV along c.", "Up to 11 eV, the mean ε₂, smoothed by 0.1 eV, has 5 peaks, of which the lowest in energy and the most prominent are 5.5 at 4.5 eV, 4.7 at 5.7 eV, 4.5 at 6.6 eV and 4.5 at 8.3 eV."]}, "run_times": {"this_property": ["HSE06 single point with band energies (18 atoms, 18 k-points, bands at 4 k-points): 13 s on 16 vCPUs (AMD EPYC).", "r²SCAN+rVV10 single point with independent-particle optics (18 atoms, 75 k-points, 156 bands, k·p interpolation between the k-points): 2.2 min on 4 vCPUs (Intel Xeon).", "r²SCAN+rVV10 single point with independent-particle optics (18 atoms, 75 k-points, 1 k-point for the optics, 48 empty bands): 60 s on 4 vCPUs (Intel Xeon).", "Together these used 16 vCPU-minutes."]}}